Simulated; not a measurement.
{"step": "Si–H → bare Si + H in a nearby bond, in a cell of charge +1", "site": "a dangling bond on Si, backed by two Si and one Ge (a centre of the Pb family)", "place": "0.9 Å into the Si₀.₇₅Ge₀.₂₅ from interface 1, strained Si₀.₇₅Ge₀.₂₅(001) under SiO₂", "stack": "SiO₂ on strained Si₀.₇₅Ge₀.₂₅(001)", "series": ["H that leaves one passivated site, to end in a nearby bond (at H106, a dangling bond on Si, backed by two Si and one Ge (a centre of the Pb family)) in a stack of SiO₂ on strained Si₀.₇₅Ge₀.₂₅(001), by the charge", "the step X–H → bare X + H in a nearby bond, in a cell of charge +1 (X is the site's own atom), at the dangling bonds in a stack of SiO₂ on strained Si₀.₇₅Ge₀.₂₅(001)", "X–H → bare X + H in a nearby bond, in a cell of charge +1 (X is the site's own atom), at the dangling bond that H106 leaves in a stack of SiO₂ on Si(001) (model 3), and in stacks of the same bonding, by the channel's share of Ge"], "model": "The clean cell has 208 atoms and is 10.9 × 10.9 Å in the plane. It repeats 18 Å of Si₀.₇₅Ge₀.₂₅ and 12 Å of amorphous SiO₂, with no vacuum. In the plane the Si₀.₇₅Ge₀.₂₅ has r²SCAN's lattice constant of Si (a = 5.444 Å). The alloy is ordered, but its atoms that bond to the film's anions are all Si, and so are those that bear H. Its band edges are those of a 16-atom cell of another order, which in r²SCAN lay within 0.06 eV (about 10% of the gap) of the mean of six random 64-atom ones. The film is one small, fully bonded network of about 2.2 g/cm³, which stands in for the glass. The channel's atoms with one, two and three bonds to O number 2, 5 and 2 at interface 1, and 2, 5 and 0 at interface 2. The cell has the bonds of a model of SiO₂ on Si(001). That is one of 48 networks that were annealed by switching bonds under a model of springs, with six H atoms on chosen sorts of site. The learned potential PET-MAD relaxed the lowest, and r²SCAN chose among eight for a low energy, a clean gap, a small field in the channel and a usual density. The cell was aged until 47 anneals and pushes with PET-MAD proposed nothing that r²SCAN put 0.01 eV lower. r²SCAN then relaxed its atoms and its period. A real interface has many local structures, and this is only one. The disorder of so small a cell leaves a built-in field of about 0.5 V/nm in the film, in HSE06, which shifts its levels with depth. The alloy's order has two planes of pure Si and two of half Ge in turn, which a trend with depth will follow. The three planes beside interface 2 have no Ge.", "method": "Plane-wave PAW DFT in our DFT code, with waves that fade out about a cutoff of 510 eV and end at 561, the one k-point (¼, ¼, ¼) and 0.01 eV of Gaussian smearing. A model of springs sketched routes for this step, with its possible partners and the sides from which they meet. A learned potential followed those, and proposed 4 routes. The meta-GGA r²SCAN took a single point at each one's top, and relaxed the ends of each, with all atoms free in a fixed lattice. It ran a climbing-image nudged elastic band of five inner images on 3 of them, and the one with about the lowest top is given, with a preference for the named bonds and for low ends. The screened hybrid HSE06 then relaxed that route's ends and band again. The values in the double range-separated hybrid HISS are single points on HSE06's structures. A charge's periodic images are removed by this study's own solution of Komsa and Pasquarello's model for layered dielectrics. A band edge is the bulk's in the same functional, lined up by the potential in its layer. Every functional's start, top and end were solved with a search for lower electronic states. This is one step at one site of one model, and another mechanism can be lower. The energies have no vibrations, tunnelling or temperature.", "known_errors": "Against 10 measured activation energies of H₂'s reaction with dangling bonds and of the H's loss, with zero-point terms, HSE06 was 0.35 eV off on average (16% of their size). That missed our marks, but beat predicting no change between like cases. The others' mean misses were: HISS 0.36 eV (17%), r²SCAN 0.39 eV (18%). At the Si and Ge of a channel, its barriers counted from H₂ in the gas were on average 0.33 eV too low (21%), and its energies to free an H atom 0.48 eV too high (18%). Some of the measured barriers count from H₂ dissolved in the oxide, which could move that first error by 0.1 eV (6%) either way. Those are all in Si, SiGe, SiC or SiO₂, and no other material's, passivant's or step's energy was checked. In 162 cases drawn at random, a wider search from another seed found a top over 0.1 eV lower in r²SCAN for 11, by up to 1.05 eV (65% of its barrier). In 124 cases, VASP's r²SCAN barrier on the same structures differed by 0.01 eV on average (0.9%).", "notes": ["In HSE06 the path from the end has to climb at least 1.50 eV out of a well past the top, which is more than its barrier. So no rate is given that way.", "In HSE06 the path passes a well of at least 1.50 eV, so it is more than one step, and only one of its tops was climbed.", "In r²SCAN the path passes a well of at least 2.03 eV, which may come from a detour of the band, and only one of its tops was climbed.", "In r²SCAN another route's end, with the products placed otherwise, lies 0.12 eV under this one's, so the barrier from there is that much higher.", "In HSE06, HISS and r²SCAN the start has a hole in the stack's own bands, or on atoms further from the site. Its energy then may depend on this thin cell, so no barrier or reaction energy uses it."], "conventions": "The reaction energy is the end's less the start's. Each is this route's own local minimum, with the reactants or the products side by side, and their lowest form can lie well under it. Atoms keep their numbers in the clean stack, but for added ones and the site's own H, which follow those, and z runs across the layers. Each near atom is given in one periodic image, so a bond may cross the cell's edge. An IAO charge is an atom's charge in our DFT code's intrinsic atomic orbitals. This thin cell's gap is wider than the bulk's, so it can hold a carrier on atoms that it would leave in a thick layer.", "bonds_in_HSE06": {"broken": ["Si92–Si99", "Si100–H209"], "formed": ["Si92–H209", "Si99–H209"]}, "reverse_barrier_eV": {"HSE06": 0.68, "HISS": 0.81, "r²SCAN": 0.64}, "eV over the neutral passivated site alone and a hole at the valence edge of Si₀.₇₅Ge₀.₂₅": {"top": {"HSE06": 2.71, "HISS": 2.76, "r²SCAN": 2.77}, "end": {"HSE06": 2.03, "HISS": 1.95, "r²SCAN": 2.13}}, "paths": {"HSE06": {"distance_along_it_angstrom": [0.0, 2.16, 4.17, 6.44, 7.53, 9.16, 10.64], "uncorrected_energy_eV": [0.0, 1.98, 1.52, 2.02, 0.52, 2.31, 1.62], "lengths_angstrom": {"Si92–Si99": [2.35, 2.36, 2.35, 2.36, 2.35, 2.48, 3.09], "Si92–H209": [3.17, 3.15, 1.92, 1.78, 2.51, 1.57, 1.59], "Si99–H209": [4.2, 4.8, 3.59, 3.27, 3.36, 2.1, 1.61], "Si100–H209": [1.49, 1.65, 1.59, 1.52, 1.48, 1.8, 2.98]}}, "r²SCAN": {"distance_along_it_angstrom": [0.0, 1.89, 3.85, 5.67, 7.73, 9.91, 11.38], "uncorrected_energy_eV": [0.0, 1.88, 1.57, 2.04, 0.01, 2.37, 1.72], "lengths_angstrom": {"Si92–Si99": [2.35, 2.36, 2.35, 2.35, 2.35, 2.5, 3.1], "Si92–H209": [3.18, 3.21, 2.34, 1.58, 3.12, 1.59, 1.59], "Si99–H209": [4.2, 4.88, 4.06, 3.39, 4.07, 2.09, 1.61], "Si100–H209": [1.49, 1.62, 1.56, 1.61, 1.49, 1.81, 3.0]}}}, "hydrogen's_vibrations_in_r²SCAN": {"moving_atoms_with_all_others_held": ["H209"], "harmonic_modes_per_cm": {"start": [581, 610, 2149], "top": ["351i", 559, 1625], "end": [582, 823, 2008]}, "zero_point_energy_to_add_eV": {"barrier": {"H": -0.072, "D": -0.051}, "reverse_barrier": {"H": -0.076, "D": -0.054}, "reaction_energy": {"H": 0.005, "D": 0.003}}}, "rates": {"about": "Estimates as (kT/h) exp(−barrier/kT), with any zero-point term above, and with no entropy or tunnelling. They are for atoms that already lie as at that end, so the supply of a reactant isn't in them. A barrier under 0.15 eV has none, nor has a path with no top between its ends, or an end that is held or that lies over a dip. The isotope ratio is from the harmonic partition functions of the modes above. An error of 0.1 eV is a factor of 18 at 125 °C, and of 6 at 400 °C.", "reverse at 125 °C": {"log10_per_second": {"r²SCAN": 5.8}, "rate_over_that_with_D_for_every_moving_H": 2.0}, "reverse at 400 °C": {"log10_per_second": {"r²SCAN": 8.9}, "rate_over_that_with_D_for_every_moving_H": 1.7}}, "electrons_in_HSE06": {"gap of Si₀.₇₅Ge₀.₂₅, eV": 0.91, "start": {"iao_charges": {"H209": -0.06, "Si100": 0.07, "Si92": -0.11, "Si99": 1.12}, "hirshfeld_spins": {"Ge25": 0.02, "Si22": 0.02, "Ge31": 0.02, "Ge33": 0.02}}, "top": {"iao_charges": {"H209": 0.04, "Si100": -0.01, "Si92": 0.03, "Si99": 1.15}, "hirshfeld_spins": {"Si100": 0.55}, "localised orbitals over the valence edge of Si₀.₇₅Ge₀.₂₅": [{"eV": 0.3, "spin": "down", "filling": 0.0, "largest_shares": {"Si100": 0.41}}]}, "end": {"iao_charges": {"H209": -0.17, "Si100": -0.06, "Si92": 0.19, "Si99": 1.32}, "hirshfeld_spins": {"Si100": 0.55}, "localised orbitals over the valence edge of Si₀.₇₅Ge₀.₂₅": [{"eV": 0.39, "spin": "down", "filling": 0.0, "largest_shares": {"Si100": 0.43, "Si105": 0.06}}]}}, "ends_in_HSE06": {"start": [{"atom": "H209", "bonds_angstrom": {"Si100": 1.487}}, {"atom": "Si100", "bonds_angstrom": {"H209": 1.487, "Si105": 2.305, "Si92": 2.319, "Ge93": 2.397}, "bond_angles_degrees": [99.9, 108.3, 110.5, 110.9, 112.2, 114.4]}, {"atom": "Si92", "bonds_angstrom": {"Si100": 2.319, "Si83": 2.337, "Si99": 2.347, "Si84": 2.349}, "bond_angles_degrees": [103.9, 105.7, 107.9, 109.2, 111.8, 118.3]}, {"atom": "Si99", "bonds_angstrom": {"O190": 1.621, "O208": 1.635, "Si92": 2.347, "Ge91": 2.381}, "bond_angles_degrees": [106.0, 106.4, 108.0, 109.7, 112.7, 114.0]}], "end": [{"atom": "H209", "bonds_angstrom": {"Si92": 1.587, "Si99": 1.611}, "bond_angles_degrees": [149.9]}, {"atom": "Si100", "bonds_angstrom": {"Si92": 2.292, "Si105": 2.31, "Ge93": 2.383}, "bond_angles_degrees": [101.0, 102.9, 116.2]}, {"atom": "Si92", "bonds_angstrom": {"H209": 1.587, "Si100": 2.292, "Si83": 2.321, "Si84": 2.337}, "bond_angles_degrees": [97.0, 99.0, 108.0, 113.3, 115.2, 119.9]}, {"atom": "Si99", "bonds_angstrom": {"O190": 1.596, "O208": 1.599, "H209": 1.611, "Ge91": 2.355}, "bond_angles_degrees": [95.3, 97.6, 105.7, 111.6, 118.8, 121.5]}]}, "near_atoms_in_HSE06_angstrom": {"start": {"H209": [0.16, 2.27, 0.66], "Si92": [-0.06, -0.11, -1.42], "Si100": [1.1, 1.34, -0.02], "Si99": [-1.05, -1.7, 0.0], "O190": [-1.77, -1.06, 1.3], "O208": [0.16, -2.67, 0.52], "Si105": [2.47, 0.3, 1.51], "O200": [1.89, -0.73, 2.65], "Si83": [-1.44, 1.16, -2.8], "Si84": [1.4, -1.39, -2.75], "Si131": [-3.12, -0.59, 2.05], "Si98": [1.34, -3.67, -0.04], "O107": [-1.81, 3.51, -0.81], "O196": [-3.76, 0.69, 1.27], "Ge93": [2.71, 2.64, -1.21], "Si89": [-2.86, 2.48, -1.53], "O174": [3.06, 1.6, 2.34], "Ge91": [-2.66, -2.86, -1.32], "Si74": [0.0, 2.63, -3.98], "O197": [-2.57, 3.86, 1.65], "Si79": [2.69, -0.03, -4.12], "Si82": [1.32, 4.04, -2.56], "O191": [-4.16, -1.84, 2.08], "Si97": [-2.06, 4.63, 0.33], "Si81": [-1.31, -4.22, -2.72], "O108": [-0.56, 5.24, 0.32]}, "top, those over 0.1 Å from the start": {"H209": [0.0, 0.0, 0.0], "Si92": [-0.06, -0.15, -1.56], "Si99": [-1.11, -1.78, -0.01], "Si84": [1.47, -1.46, -2.78]}, "end, those over 0.1 Å from the start": {"H209": [-0.87, -0.71, -0.72], "Si92": [0.15, 0.1, -1.63], "Si99": [-1.21, -2.0, 0.18], "O190": [-1.79, -1.22, 1.45], "Si83": [-1.43, 1.23, -2.9], "O107": [-1.76, 3.44, -0.75], "Ge91": [-2.72, -2.95, -1.35]}}, "other_routes_in_r²SCAN": ["Its top lies 0.07 eV over the given one's.", "Its top lies 0.14 eV over the given one's."], "run_times": ["r²SCAN relaxation in our DFT code (208 atoms): 37 s on 16 vCPUs (AMD EPYC).", "r²SCAN single point with a search for lower states in our DFT code, 4 runs (208 atoms): 97 to 349 s each on 16 vCPUs (AMD EPYC, AMD EPYC 9755, Intel Xeon).", "sketches of the reaction's routes from a model of springs: 3 s on 2 vCPUs (AMD EPYC).", "searches for saddles and their ends with a learned potential, and not DFT (208 atoms): 27 s on one shared H100.", "r²SCAN single point in our DFT code, 4 runs (208 atoms): 59 to 104 s each on 16 vCPUs (AMD EPYC 9R45, Intel Xeon 6975P-C).", "r²SCAN relaxation of a reaction's end in our DFT code, 8 runs (208 atoms): 98 to 358 s each on 16 vCPUs (AMD EPYC, Intel Xeon).", "r²SCAN elastic band in our DFT code, 3 runs (208 atoms): 3,337 to 6,718 s each on 16 vCPUs (AMD EPYC 9755, Intel Xeon).", "HSE06 relaxation in our DFT code (208 atoms): 221 s on 16 vCPUs (AMD EPYC).", "HSE06 single point with a search for lower states in our DFT code, 4 runs (208 atoms): 32 to 34 s each on one H100.", "HSE06 relaxation of a reaction's end in our DFT code, 2 runs (208 atoms): 477 to 1,593 s each on 16 vCPUs (AMD EPYC, Intel Xeon).", "HSE06 elastic band in our DFT code (208 atoms): 6,589 s on 32 vCPUs (AMD EPYC).", "HISS single point with a search for lower states in our DFT code, 3 runs (208 atoms): 44 to 45 s each on one H100.", "HISS single point with a search for lower states in our DFT code (208 atoms): 58 s on one H200.", "r²SCAN displacements of hydrogen in our DFT code, 3 runs (208 atoms): 247 to 467 s each on 16 vCPUs (AMD EPYC, Intel Xeon)."]}